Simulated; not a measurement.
{"formula": "Sc5Zr5Ge6", "space_group": "Amm2", "property": "Bader charges", "method": {"name": "r²SCAN, with Bader's analysis of the density", "program": "our DFT code", "known_error": "In our tests on over 100 crystals, our DFT code's and VASP's mean charges of an element differed by 0.01 e in the median, and by about 0.3 e at most, in perchlorates, where our DFT code's match a calculation with all the electrons."}, "notes": ["Sites are numbered by element in the order of the structure's list, and are given only where an element's atoms differ by 0.05 e or more.", "A Bader charge is not an oxidation state: in a salt it's usually smaller, and in an alloy it also counts how the atoms share the space.", "Our own script averages the atoms' charges, and gives any maximum of the density on a bond between two like atoms of a non-metal or metalloid to those atoms.", "Electrons between the atoms, as in an electride, count as an atom's unless the density has a maximum there."], "structure": {"cell": {"a": 5.701, "b": 13.811, "c": 8.012}, "sites": [["Sc", "2a", 0, 0, 0], ["Sc", "8f", 0.2509, 0.1671, 0.2514], ["Zr", "2b", 0.5, 0, 0.5027], ["Zr", "4d", 0, 0.1238, 0.6255], ["Zr", "4e", 0.5, 0.1236, 0.8737], ["Ge", "2a", 0, 0, 0.359], ["Ge", "2b", 0.5, 0, 0.1401], ["Ge", "4d", 0, 0.194, 0.9463], ["Ge", "4e", 0.5, 0.195, 0.5557]], "relaxed_in": "r²SCAN", "starting_structure": "a calculated one from the Alexandria database"}, "values": {"mean_charges_e": {"Sc": 1.4, "Zr": 1.08, "Ge": -2.07}, "charges_of_unlike_sites_e": {"Sc1": 1.45, "Sc2": 1.39}, "mean_basin_volumes_Å3": {"Sc": 11.6, "Zr": 18.8, "Ge": 27.2}}, "ground_state": {"method": "r²SCAN", "program": "our DFT code", "energy_above_hull_meV_per_atom": 14, "magnetic_order": "none"}, "run_times": {"this_property": ["Our DFT code, r²SCAN single point with Bader charges (16 atoms, 300 k-points): 25 s on 16 vCPUs (AMD EPYC)."]}}